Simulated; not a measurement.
{"formula": "K4Mo2O6S2·3H2O", "space_group": "C2/c", "property": "surface energy and band edges", "of": {"face": "(1 0 -1)", "termination": "half a plane of O, with half a plane of H at 0.74 Å, half a plane of O at 1.16 Å, O at 1.31 Å, H at 1.43 Å, half a plane of H at 1.57 Å, MoO at 1.67 Å, H at 2.00 Å, half a plane of O at 2.27 Å and K at 2.73 Å beneath it as cut"}, "method": {"name": "r²SCAN on a slab, with HSE06 for the band edges that are marked so", "program": "dft", "known_error": "In our tests on ten faces, ionisation energies were on average 0.4 eV off in HSE06 and 0.8 in r²SCAN, and up to 1.1 and 1.7 too low (MgO), and seven faces' affinities 0.3 and 0.4 eV off on average, and up to 0.9 and 1.2; the surface energy is untested."}, "notes": ["The band edges are the crystal's own, and leave out the face's states in the gap.", "The cut isn't flat, but goes round some atoms.", "The cut breaks 13.5 K–O (2.71 to 2.94 Å) and 2.5 K–S (3.63 Å) bonds per nm², besides 1.2 O–H (1.75 Å) contacts, for the two new faces together.", "The slab is bare and stoichiometric. A learned potential (PET-OMat) chose its cut and starting positions, from which r²SCAN relaxed it, with its middle held. A reconstruction may have been missed.", "The remaining notes are on the crystal's structure and ground state.", "In a wide-gap oxide of Ti, V, Nb, Ta, Mo or W, the gap in r²SCAN is typically 0 to 15% below the measured edge of absorption, by our tests."], "caution": "Some of these results are doubtful; see the notes after them.", "structure": {"cell": {"a": 9.867, "b": 8.356, "c": 18.492, "beta": 99.34}, "sites": [["K", "8f", 0.0677, 0.1944, 0.0611], ["K", "8f", 0.2067, 0.0134, 0.7861], ["Mo", "8f", 0.0757, 0.3842, 0.8794], ["O", "4e", 0, 0.2097, 0.25], ["O", "8f", 0.0201, 0.4425, 0.1493], ["O", "8f", 0.1627, 0.4097, 0.9693], ["O", "8f", 0.1949, 0.1148, 0.4286], ["O", "8f", 0.1993, 0.3431, 0.8241], ["H", "8f", 0.0042, 0.2844, 0.2096], ["H", "8f", 0.2378, 0.304, 0.5789], ["H", "8f", 0.2455, 0.0446, 0.4659], ["S", "8f", 0.0647, 0.1728, 0.6235]], "relaxed_in": "r²SCAN", "starting_structure": "a calculated one from the Materials Project", "slab": {"atoms": 230, "thickness_A": 23.1, "surface_cell": {"a": 8.36, "b": 19.5, "gamma": 90.0}}}, "values": {"surface_energy_J_per_m2": 0.3, "ionisation_energy_eV": 7.4, "electron_affinity_eV": 3.81, "ionisation_energy_hse06_eV": 7.92, "electron_affinity_hse06_eV": 3.53, "gap_at_face_eV": 3.0, "filled_surface_states_above_valence_top_eV": 0.59, "tensile_surface_stress_averaged_over_directions_N_per_m": 0.2, "outer_atoms_move_out_from_slab_middle_A": {"O": -0.14}}, "ground_state": {"method": "r²SCAN", "program": "dft", "energy_above_hull_meV_per_atom": 0, "magnetic_order": "none"}, "notes_on_the_results": {"notes": ["Relaxing moves O atoms by up to 1.2 Å, so the values are of a face that has rearranged, and may no longer end as it was cut.", "Another cut of this face gives 0.21 J/m²."]}, "run_times": {"this_property": ["The learned potential PET-OMat, first guess at the structure, which DFT may not use (46 atoms): 11 s on 4 vCPUs (Intel Xeon).", "The learned potential PET-OMat, screening and relaxations of candidate slabs, 4 runs: from 2.7 min (at most 128 atoms, 1 face) to 32 min (at most 200 atoms, 11 faces) on 16 vCPUs (AMD EPYC), summing to 57 min.", "r²SCAN relaxation in a fixed cell, 8 runs (cell with vacuum): from 33 s (92 atoms, 9 k-points, 5 steps) to 4.8 min (230 atoms, 2 k-points, 14 steps) on 16 vCPUs, summing to 12 min.", "r²SCAN single point, 14 runs: from 12 s (46 atoms, 36 k-points) to 3.8 min (230 atoms, 6 k-points, cell with vacuum) on 16 vCPUs, summing to 15 min.", "r²SCAN single point (46 atoms, 4 k-points, cell with vacuum): 23 s on 4 vCPUs (AMD EPYC).", "r²SCAN single point with band energies, 5 runs: from 10 s (46 atoms, 15 k-points, bands at 1 k-point) to 6.0 min (230 atoms, 6 k-points, bands at 11 k-points, cell with vacuum) on 16 vCPUs, summing to 13 min.", "r²SCAN single point with band energies (46 atoms, 9 k-points, bands at 1 k-point): 17 s on 4 vCPUs (AMD EPYC).", "HSE06 single point with band energies (46 atoms, 9 k-points, bands at 3 k-points): 21 s on 16 vCPUs (AMD EPYC).", "HSE06 single point, 4 runs (cell with vacuum): from 28 s (46 atoms, 4 k-points) to 3.5 min (138 atoms, 2 k-points) on 16 vCPUs (AMD EPYC), summing to 7.9 min.", "Together these used 28 vCPU-hours.", "These runs were for 4 cuts of its faces together."]}}